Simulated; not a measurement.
{"series": "The Al adatom on OsAl (CsCl type)", "what_changes": "the face", "about": "These values are gathered from the members' own records, and the series may have further members that aren't given here. A pair of members is compared in the methods that have both. The methods disagree on it if two put it in opposite orders, each by more than any stated margin, and it's otherwise too close to tell if one is within that margin. Signs are counted likewise. A percentage is null where the mean size is within the margin. Agreement between methods doesn't show that they're right.", "quantities": [{"quantity": "its migration barrier in the easiest direction, in eV", "methods_and_checks": ["Plane-wave DFT, on the structures of each member's meta-GGA, which began from a learned potential's search. PBEsol and RPBE are single points. A migration barrier is the highest saddle of the lowest route found on which the defect advances without end, over the lowest form that has the same atoms, which needn't lie on that route. The faces are bare and relaxed, and are ideal cuts unless a note says otherwise. A plane's energy here is the mean of an ideal cut's two sides, so a single face of another plane can be lower. This method missed its lab check. The main method differed from 11 measured barriers of a metal's own adatom, on faces of Al, Cu, Ir, Rh and W, by 22% on average (9 too high), and gave no value for 1 more. Our limit for passing is 20%. Vacancies, formation energies and compounds' faces are unchecked."], "members": [{"member": "(100)", "note": "Its cell has 112 sites.", "r²SCAN": 0.46, "PBEsol": 0.47, "RPBE": 0.41}, {"member": "(111)", "note": "Its cell has 99 sites. In r²SCAN the Al adatom on (111) forms for under 0.15 eV, so in equilibrium this face wouldn't stay as it was cut. In r²SCAN the Al vacancy on (111) forms for under 0.15 eV, so in equilibrium this face wouldn't stay as it was cut. In r²SCAN the Os adatom on (111) forms for under 0.15 eV, so in equilibrium this face wouldn't stay as it was cut. In r²SCAN the Os vacancy on (111) forms for under 0.15 eV, so in equilibrium this face wouldn't stay as it was cut.", "r²SCAN": 0.98, "PBEsol": 0.93, "RPBE": 0.85}], "agreement": {"margin": 0.05, "all methods": {"on_each_member's_sign": {"agree": 2, "disagree": 0}, "on_each_pair's_order": {"agree": 1, "disagree": 0}}, "PBEsol against r²SCAN": {"on_each_member's_sign": {"agree": 2, "disagree": 0}, "on_each_pair's_order": {"agree": 1, "disagree": 0}, "mean_difference": -0.02, "mean_absolute_difference_as_percent_of_the_mean_size": 4.2, "mean_absolute_difference_in_changes_between_members_as_percent_of_their_mean_size": 11.5}, "RPBE against r²SCAN": {"on_each_member's_sign": {"agree": 2, "disagree": 0}, "on_each_pair's_order": {"agree": 1, "disagree": 0}, "mean_difference": -0.09, "mean_absolute_difference_as_percent_of_the_mean_size": 12.5, "mean_absolute_difference_in_changes_between_members_as_percent_of_their_mean_size": 15.4}}}]}